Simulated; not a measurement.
{"step": "CH3CH2CH3* → CH3CH2CH2* + H*", "face": "Mo(321)", "about": "Part of a network of reactions for the thermal atomic layer deposition of Mo on itself. The slab was cut from the crystal at rev-vdW-DF2's lattice (a = 3.149 Å), and is 8.2 Å thick, with its lowest 45% of atoms held. It has narrow (110) terraces, between close-packed steps. In rev-vdW-DF2's tests of this slab with Cl, CO and an adatom, a finer k-mesh than the energies' moved an energy of adsorption by up to 0.02 eV (0.9%), a wider cell (where the site was the same) by 0.010 eV (0.5%), and more held layers by 0.007 eV (0.4%), where the percentages are of those energies' mean size.", "method": "Plane-wave PAW DFT in our DFT code. rev-vdW-DF2 made the structures and vibrations, from starts that learned potentials proposed, and r²SCAN+rVV10, optB88-vdW and RPBE are single points on those structures. optB88-vdW is close kin to rev-vdW-DF2, so their agreement shows little, and RPBE has no dispersion, so it binds large fragments too weakly. A star marks what is adsorbed. Each fragment is alone in its cell on a clean face, where a film that grows is crowded and rough. Energies are electronic, with no zero-point energy unless they say so. The slab is Mo66, with its lowest 30 atoms held, in a cell of 1.11 nm² by 27.5 Å, with a dipole correction. Its k-mesh is 2×2 shifted for structures and 3×3 for energies, which are extrapolated from a Gaussian smearing of 0.2 eV. Each energy had a search for lower electronic states. rev-vdW-DF2's also tested for a magnet, and the other methods have spin only where it found one. Wavenumbers are with the slab held still, so by the reduced mass the stretch of a bond to one of its atoms is too low, by up to about half where that atom is much the lighter. Reactants and products are each at their lowest found, and apart, from runs that aren't among those timed here. Free molecules and solids were relaxed in rev-vdW-DF2 too, in cells and meshes of their own, and each method has one cutoff for them and the slab. Atoms count as bonded within 1.22 times the sum of their covalent radii plus 0.1 Å, and hollows of different stacking aren't told apart.", "search": "The learned potential PET-MAD began 18 scans and 40 guesses with the bonds half made, and refined the lowest, which it also tried at 24 other places. Another learned potential climbed from 32 copies of the lowest tops. DFT tried 4 of the lowest paths, and a lower one may exist. Moves between sites and conformers are taken to be faster than the step. One calculator jumped between all these structures, which is the likely cause of any warning on its trajectory's energy.", "known_errors": ["Against 15 barriers of small molecules on Ru, Rh, Ir and NiAl, derived from measurements (three are those of functionals that match molecular beams, one of them RPBE), the mean absolute error was 0.41 eV (46% of the mean size) in rev-vdW-DF2, 0.50 (55%) in r²SCAN+rVV10, 0.35 (39%) in optB88-vdW and 0.16 (18%) in RPBE. On average rev-vdW-DF2 put the 7 from the gas 0.56 eV (77%) too low, the 5 splittings on the surface 0.29 eV (31%) too low and the 3 recombinations 0.28 eV (22%) too high. In rev-vdW-DF2, 29 differences between them of over 0.2 eV (0.87 on average) were 58% off, and 86% had the right sign. So rev-vdW-DF2 missed our pass mark (0.2 eV and 25%, with differences under 50% off and 85% right in sign). RPBE met it. Trends between faces are barely tested. No measured case had a halogen, a precursor or a large ligand, or was on Mo or a silicide.", "A random 162 steps were searched again on PET-MAD alone, about three times as hard and from another seed. In rev-vdW-DF2 its top was over 0.1 eV lower (about 14% of a typical barrier) in 24, and that much higher in 11. Only 10 of the lower ones were converged saddles that lead to the products, and those were at most 0.5 eV lower.", "As a test of the program alone, VASP made r²SCAN+rVV10 single points on the same structures for 1099 steps of smaller fragments without spin. Its barriers differed from our DFT code's by a mean 0.004 eV (0.6% of their mean size), and by at most 0.03."], "outcome": "The top is a saddle that was converged on DFT's forces, with a negative curvature along its mode. DFT relaxations from its two sides gave the structures before and after it. Those could stop at 0.05 eV/Å, so either may be a shelf and no true minimum.", "top_above_the_reactants_eV": {"rev-vdW-DF2": 0.51, "r²SCAN+rVV10": 0.52, "optB88-vdW": 0.6, "RPBE": 0.65, "range": "0.14 eV, 25% of their mean size (0.09 eV without RPBE)"}, "top_above_the_free_molecule_eV": {"rev-vdW-DF2": -0.02, "r²SCAN+rVV10": -0.21, "optB88-vdW": 0.06, "RPBE": 0.85, "range": "1.06 eV, 372% of their mean size (0.27 eV without RPBE)", "signs": "differ"}, "reaction_energy_eV": {"rev-vdW-DF2": -0.87, "r²SCAN+rVV10": -0.97, "optB88-vdW": -0.83, "RPBE": -0.76, "range": "0.21 eV, 24% of their mean size (0.14 eV without RPBE)", "signs": "agree"}, "rates": {"about": "By transition-state theory, at kT/h over the highest in free energy of the top and the two sides, with no tunnelling, diffusion or count of equivalent paths. Where two fragments meet, a constant is per site, and is to be multiplied by both coverages. The adsorbate's atoms vibrate harmonically on a rigid slab, with imaginary modes and those under 50 cm⁻¹ raised to that, which understates the entropy of what is loosely bound.", "°C": [200, 300, 400], "forward": {"rev-vdW-DF2_zero_point_change_to_the_top_eV": -0.16, "rev-vdW-DF2_prefactor_over_the_top_at_300_°C_per_s": "3.8e+12", "log10_rate_constant_per_s": {"rev-vdW-DF2": [8.9, 9.5, 10.0], "r²SCAN+rVV10": [8.7, 9.4, 9.9], "optB88-vdW": [7.9, 8.7, 9.3], "RPBE": [7.4, 8.3, 9.0], "range": [1.5, 1.2, 1.0], "range_without_RPBE": [1.0, 0.8, 0.7]}}, "backward": {"rev-vdW-DF2_zero_point_change_to_the_top_eV": 0.0, "rev-vdW-DF2_prefactor_over_the_top_at_300_°C_per_s": "9.0e+12", "log10_rate_constant_per_s": {"rev-vdW-DF2": [-1.8, 0.8, 2.6], "r²SCAN+rVV10": [-3.0, -0.2, 1.8], "optB88-vdW": [-2.4, 0.3, 2.2], "RPBE": [-2.1, 0.6, 2.4], "range": [1.2, 1.0, 0.8], "range_without_RPBE": [1.2, 1.0, 0.8]}}, "from_the_gas": {"about": "Of an ideal gas that is trapped at every collision, and then either leaves or takes this step, on 15 sites a nm².", "collisions_per_site_and_s_at_10_Pa": [12000.0, 11000.0, 10000.0], "log10_chance_per_collision": {"rev-vdW-DF2": [-2.2, -2.4, -2.5], "r²SCAN+rVV10": [-0.4, -0.8, -1.1], "optB88-vdW": [-3.0, -3.0, -3.0], "RPBE": [-11.5, -10.1, -9.0], "range": [11.1, 9.3, 7.9], "range_without_RPBE": [2.6, 2.2, 1.9]}}}, "in_rev-vdW-DF2": {"apart": {"CH3CH2CH3*": "no bond to the slab", "CH3CH2CH2*": "C to 2 Mo; C to 1 Mo; H to 1 Mo", "H*": "H to 2 Mo"}, "along_the_path": {"before": {"eV_against_the_top_on_the_structures_mesh": -0.44, "parting_C1–H2_Å": 1.12, "bonded": "no bond to the slab"}, "top": {"eV_against_the_top_on_the_structures_mesh": 0.0, "parting_C1–H2_Å": 1.38, "bonded": "C to 2 Mo; H to 2 Mo; C to 1 Mo; H to 1 Mo"}, "after": {"eV_against_the_top_on_the_structures_mesh": -0.84, "parting_C1–H2_Å": 2.56, "bonded": "C to 2 Mo; H to 3 Mo; C to 1 Mo; H to 1 Mo"}}, "at_the_top": {"bonds_to_the_slab_Å": {"C1–Mo(s)": [2.36, 2.67], "H2–Mo(s)": [1.89, 2.17], "C5–Mo(s)": [2.53], "H7–Mo(s)": [1.99]}, "own_bonds_Å": {"C1–H2": 1.38, "C1–C5": 1.53, "C5–H7": 1.17, "C5–C8": 1.53}, "bader_charge_e": -0.28, "bader_charges_e": {"C1": -0.24, "C5": -0.01, "C8": 0.03}, "work_function_eV": {"clean": 4.45, "with_it": 3.75}, "d_band_centre_of_the_bonded_atoms_when_clean_eV": -0.15, "largest_move_of_a_slab_atom_Å": 0.18, "wavenumbers_cm-1": "794i 53 67 100 135 222 256 366 446 625 736 852 889 1018 1050 1053 1131 1187 1253 1279 1356 1376 1429 1440 1531 1561 2253 2719 2931 2963 2989 3001 3014", "structure_Å": "C1 0.00 0.00 2.17; H2 -0.62 -0.67 1.13; H3 1.03 -0.44 2.22; H4 -0.61 -0.56 2.89; C5 0.02 1.50 2.47; H6 -0.74 1.72 3.24; H7 -0.32 2.20 1.61; C8 1.39 2.03 2.88; H9 1.71 1.58 3.83; H10 2.14 1.79 2.10; H11 1.37 3.12 3.00; Mo(s) -0.74 0.93 0.13; Mo(s) 1.20 -1.06 0.03"}}, "notes": ["In RPBE the reactant lies above the free molecule at this structure, so that method's rates here mean little.", "No barrier was sought between the gas and its adsorbed state."], "run_times": ["a search for a fragment's poses with the learned potential PET-MAD (77 atoms): 319 s on 16 vCPUs (AMD EPYC).", "a search for a step's saddles with the learned potential PET-MAD (77 atoms): 546 s on 16 vCPUs (AMD EPYC).", "rev-vdW-DF2 search for a saddle and its ends in our DFT code, with the learned potential PET-MAD choosing the steps, 2 runs (77 atoms): 1,295 to 1,390 s each on 16 vCPUs (Intel Xeon).", "rev-vdW-DF2 relaxation of a slab in our DFT code (66 atoms): 29 s on 16 vCPUs (AMD EPYC).", "rev-vdW-DF2 single point on a slab in our DFT code, with a search for lower electronic states, 3 runs (66 to 77 atoms): 27 to 1,453 s each on 16 vCPUs (AMD EPYC, Intel Xeon).", "r²SCAN+rVV10 single point on a slab in our DFT code, with a search for lower electronic states, 2 runs (66 to 77 atoms): 185 to 239 s each on 16 vCPUs (AMD EPYC, Intel Xeon).", "optB88-vdW single point on a slab in our DFT code, with a search for lower electronic states, 2 runs (66 to 77 atoms): 40 to 106 s each on 16 vCPUs (AMD EPYC, Intel Xeon).", "RPBE single point on a slab in our DFT code, with a search for lower electronic states, 2 runs (66 to 77 atoms): 35 to 56 s each on 16 vCPUs (AMD EPYC).", "searches for saddles and their ends with a learned potential, and not DFT (77 atoms): 19 s on one shared H100.", "rev-vdW-DF2 force constants of an adsorbate by finite differences in our DFT code, 2 runs (77 atoms): 520 to 1,617 s each on 16 vCPUs (AMD EPYC, Intel Xeon)."]}